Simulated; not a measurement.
{"formula": "BaAl2Si2O8", "space_group": "P-3", "property": "Bader charges", "method": {"name": "r²SCAN, with Bader's analysis of the density", "program": "our DFT code", "known_error": "In our tests on over 100 crystals, our DFT code's and VASP's mean charges of an element differed by 0.01 e in the median, and by about 0.3 e at most, in perchlorates, where our DFT code's match a calculation with all the electrons."}, "notes": ["A Bader charge is not an oxidation state: in a salt it's usually smaller, and in an alloy it also counts how the atoms share the space.", "Our own script averages the atoms' charges, and gives any maximum of the density on a bond between two like atoms of a non-metal or metalloid to those atoms.", "The remaining notes are on the crystal's structure and ground state.", "The gap in r²SCAN is typically 20 to 30% too narrow, by our tests."], "structure": {"cell": {"a": 5.299, "c": 7.822}, "sites": [["Ba", "1a", 0, 0, 0], ["Al", "2d", "1/3", "2/3", 0.2951], ["Si", "2d", "1/3", "2/3", 0.7158], ["O", "2d", "1/3", "2/3", 0.5128], ["O", "6g", 0.0112, 0.4387, 0.7925]], "relaxed_in": "r²SCAN", "starting_structure": "a calculated one from the Materials Project"}, "values": {"mean_charges_e": {"Ba": 1.71, "Al": 2.58, "Si": 3.33, "O": -1.69}, "mean_basin_volumes_Å3": {"Ba": 25.6, "Al": 3.5, "Si": 2.8, "O": 18.0}}, "ground_state": {"method": "r²SCAN", "program": "our DFT code", "energy_above_hull_meV_per_atom": 0, "magnetic_order": "none"}, "notes_on_the_results": {"notes": ["The basins leave out 4% of the cell, where the density is under 0.001 electrons per bohr³."]}, "run_times": {"this_property": ["Our DFT code, r²SCAN single point with Bader charges (13 atoms, 192 k-points): 12 s on 4 vCPUs (AMD EPYC)."]}}